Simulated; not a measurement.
{"material": "amorphous SiO₂/largely crystalline HfO₂ with an oxide layer of 75% Sr and 25% Sn", "family": "dipole layers between amorphous silica and largely crystalline hafnia", "design": {"dopant": "Sr", "codopant": "Sn", "share": 25}, "added_cations_1e14_per_cm2": {"Sn": 1.81, "Sr": 5.44}, "method": "Learned potentials made this structure. NEP89 quenched the two films, and PET-MAD relaxed them, and then, with every mass set to 25 u, melted the middle of the stack at 5000 K, held it at 3200 K for 4.5 ps, cooled it to 1400 K in 9 ps and then to 100 K, and relaxed it. r²SCAN at 500 eV (PAW, Γ point, dipole correction) then relaxed it for up to 12 steps, towards 0.12 eV/Å. Atoms tagged 0 stayed where the potentials put them, and those tagged 2 moved as one body. The undoped stacks' and crystalline oxides' values were calculated beforehand in the DFT code, with the same PAW files. A threshold shift is the vacuum step of a blank, which is the same stack with a layer of HfO₂, less this stack's.", "check_against_measurements": "This method missed its check: for six elements, differences between mean shifts were 0.32 V off, where 0.25 was allowed and predicting no change gives 0.44. That supports a large change's direction, and not its size. The other quantities are unchecked. No measured shift was compared for Sn. Measured with Sr alone, in other stacks: the most negative of five caps of unknown dose (Kirsch et al., Applied Physics Letters, 2008), whose shifts were 0.25 to 0.6 V in size (Sivasubramani et al., VLSI Symposium 2007).", "limits": "There is no silicon channel, gate metal or fixed charge, and the layer was put at the interface by hand. The potentials have no explicit long-range electrostatics. PET-MAD's energies favour large dipoles more than r²SCAN's do, so it probably exaggerates differences between layers. The slab's free faces can set its gap. The melt's height is fixed by an assumed volume for each oxide, which the added thickness mostly repeats.", "note": "This is one small glass. Its step scatters from glass to glass by 0.6 to 1.2 V, depending on the layer, so only the mean of many is a prediction. A state's shares are as the DFT code divides it among the atoms, and another division would give other shares.", "zero_of_the_shifts": "The blank only adds HfO₂ to HfO₂, which should shift nothing, yet its vacuum step lies 0.26 ± 0.05 V from that of the stack with no layer, for an unknown cause. So the zero of these shifts is unsure by about that much, and those from the blank were mostly more negative than the measured ones.", "threshold_shift_of_all_cells_V": {"mean": -0.89, "standard_error": 0.088, "cells": 121, "mean_from_the_stack_with_no_layer": -0.623}, "r2SCAN": {"vacuum_step_hafnia_less_silica_eV": 1.035, "slab_gap_eV": 3.002, "highest_filled_state_shares": {"O": 0.95, "Si": 0.0, "Hf": 0.05, "Sr": 0.0, "Sn": 0.0}, "lowest_empty_state_shares": {"O": 0.67, "Si": 0.23, "Hf": 0.01, "Sr": 0.04, "Sn": 0.04}, "threshold_shift_V": -2.897, "largest_force_left_eV_per_angstrom": 0.088, "dopants": {"Sn": {"effective_coordination_number": 4.79, "oxygen_bond_angstrom": 2.032, "share_of_its_oxygens_on_Si": 0.3, "share_of_its_oxygens_on_Hf": 0.6}, "Sr": {"effective_coordination_number": 5.14, "oxygen_bond_angstrom": 2.516, "share_of_its_oxygens_on_Si": 0.59, "share_of_its_oxygens_on_Hf": 0.52}}, "Si_O_Si_bridges": 42, "oxygens_on_one_Si": 12, "O_O_bonds": 0}, "structure_from_the_learned_potentials": {"cell_angstrom": [10.5, 10.5, 29.0], "elements": "O O O O Si O Si O O O O O Si O O Si Si Si O Si Si O O O Si O Si O O Si O O O Si O O O O O Si Si O O Si O O O O O Si Si O O O O O O Si Si O Si O O O Si Si O O Si O O Si O Hf Hf O O O O O O O O O O O O Hf O O Hf Hf O O O Hf Hf O O Hf O Hf Hf O Hf Hf Hf Hf O O Hf O Hf O O O O O O O O O O Hf O O O O Hf Hf Hf Hf O O O O Hf O Hf O O Hf O O Sr O Sr Sr O Sr Sn O O Sr O O Sr O Sn O O O", "tags": "010011110010000101000110111100010010000011101100100010111111000110101101212112222211122112221222111211121121112222121111211121222112122222212111111111111111111111", "positions_angstrom": [[7.958, 3.794, 7.613], [5.863, 8.372, 10.047], [5.118, 6.359, 5.313], [9.864, 5.05, 6.062], [2.952, 9.528, 9.544], [0.749, 3.256, 9.86], [9.306, 4.718, 13.398], [6.329, 0.014, 12.189], [9.252, 0.925, 7.765], [0.346, 1.408, 5.632], [9.694, 4.048, 14.839], [6.62, 9.999, 7.627], [1.799, 3.466, 8.576], [5.679, 4.941, 7.402], [5.818, 0.955, 5.454], [2.134, 0.564, 11.789], [1.825, 1.175, 6.309], [4.721, 7.699, 11.044], [1.164, 7.209, 6.52], [4.845, 2.131, 6.005], [5.746, 4.946, 5.769], [6.402, 3.479, 9.644], [8.708, 0.706, 13.14], [1.703, 10.051, 6.315], [1.094, 3.488, 11.455], [1.101, 9.807, 12.126], [10.404, 9.333, 11.104], [4.558, 3.567, 11.699], [5.318, 7.782, 7.643], [0.31, 5.913, 7.094], [3.46, 8.271, 5.968], [2.202, 4.692, 11.574], [8.858, 8.914, 8.794], [5.643, 9.071, 8.576], [4.848, 8.077, 12.598], [2.117, 8.838, 8.394], [7.311, 4.863, 5.305], [4.976, 3.59, 5.253], [1.847, 2.175, 7.597], [2.095, 8.552, 6.795], [9.333, 7.454, 9.422], [0.167, 0.083, 14.977], [7.919, 0.606, 10.252], [9.296, 1.217, 6.135], [2.426, 0.428, 10.166], [3.232, 3.854, 9.347], [4.357, 10.012, 8.894], [9.771, 6.56, 8.12], [8.302, 6.614, 10.23], [6.4, 3.652, 8.086], [5.002, 7.804, 6.043], [8.697, 2.614, 5.559], [0.169, 7.909, 10.373], [8.28, 0.032, 5.586], [10.379, 0.053, 10.007], [8.094, 3.075, 17.626], [10.274, 4.015, 12.21], [9.023, 0.013, 9.104], [7.906, 0.005, 11.882], [3.611, 0.468, 12.381], [6.719, 10.214, 5.99], [3.318, 1.574, 5.731], [5.481, 2.404, 7.515], [8.124, 0.582, 15.708], [9.095, 10.424, 14.583], [8.514, 4.124, 6.117], [1.513, 2.045, 12.102], [6.064, 8.851, 5.365], [3.706, 4.57, 10.823], [4.357, 6.097, 10.8], [1.253, 4.799, 7.827], [9.632, 7.398, 14.645], [6.354, 2.393, 21.923], [6.204, 0.704, 16.253], [7.819, 2.391, 23.316], [5.407, 2.406, 17.795], [10.368, 4.105, 20.121], [1.101, 5.894, 21.926], [1.101, 9.398, 21.923], [1.104, 2.397, 21.933], [9.077, 9.407, 21.726], [3.865, 7.647, 23.682], [10.128, 7.521, 20.044], [2.525, 9.368, 19.182], [0.676, 7.728, 15.014], [6.671, 4.139, 23.745], [3.828, 9.408, 21.727], [1.663, 9.31, 15.954], [5.691, 9.875, 17.674], [3.863, 4.145, 23.693], [5.241, 7.642, 22.217], [7.824, 5.89, 23.315], [9.776, 6.312, 13.391], [1.426, 7.646, 23.735], [9.079, 2.394, 21.734], [5.235, 0.644, 22.215], [6.308, 9.582, 19.484], [0.165, 9.625, 17.83], [2.787, 7.701, 17.005], [10.485, 0.646, 22.218], [7.982, 0.512, 19.398], [6.35, 4.273, 18.262], [3.316, 7.558, 19.043], [6.676, 7.641, 23.741], [1.302, 4.147, 18.617], [9.47, 9.352, 19.438], [7.824, 9.395, 23.312], [4.365, 2.321, 19.547], [10.478, 0.636, 20.079], [5.121, 7.933, 19.912], [2.573, 5.894, 23.312], [6.351, 9.393, 21.927], [2.572, 2.395, 23.32], [9.111, 4.145, 23.689], [2.114, 4.216, 16.729], [1.419, 0.644, 23.744], [2.22, 0.558, 16.774], [3.736, 5.655, 14.589], [3.038, 9.277, 14.54], [5.125, 4.067, 19.954], [9.11, 0.643, 23.69], [2.451, 2.389, 19.131], [5.18, 0.641, 20.144], [9.07, 5.72, 19.593], [6.668, 0.644, 23.741], [4.815, 5.962, 17.745], [3.861, 0.646, 23.689], [1.423, 4.148, 23.747], [10.488, 7.646, 22.213], [8.976, 2.339, 19.386], [8.655, 4.729, 16.494], [10.487, 4.143, 22.221], [2.296, 5.831, 19.076], [9.078, 5.896, 21.729], [9.115, 7.648, 23.682], [3.831, 5.891, 21.729], [2.572, 9.398, 23.31], [3.828, 2.398, 21.735], [5.236, 4.14, 22.22], [10.148, 5.19, 17.885], [6.352, 5.889, 21.93], [1.498, 0.518, 18.644], [7.676, 5.859, 18.139], [0.139, 2.329, 18.06], [6.583, 7.566, 16.671], [5.169, 1.374, 14.698], [2.427, 7.189, 13.23], [5.19, 1.574, 10.494], [7.8, 4.025, 19.852], [0.921, 2.325, 15.651], [3.301, 5.775, 16.476], [5.978, 9.435, 15.161], [8.733, 6.658, 15.745], [5.576, 3.93, 13.992], [7.82, 4.438, 12.916], [6.681, 4.62, 16.115], [8.397, 4.374, 10.466], [3.263, 8.406, 10.655], [4.817, 9.991, 13.686], [8.89, 9.201, 11.687], [8.854, 8.81, 14.37], [7.823, 8.426, 18.863]]}, "structure_after_r2SCAN": {"cell_angstrom": [10.5, 10.5, 29.0], "elements": "O O O O Si O Si O O O O O Si O O Si Si Si O Si Si O O O Si O Si O O Si O O O Si O O O O O Si Si O O Si O O O O O Si Si O O O O O O Si Si O Si O O O Si Si O O Si O O Si O Hf Hf O O O O O O O O O O O O Hf O O Hf Hf O O O Hf Hf O O Hf O Hf Hf O Hf Hf Hf Hf O O Hf O Hf O O O O O O O O O O Hf O O O O Hf Hf Hf Hf O O O O Hf O Hf O O Hf O O Sr O Sr Sr O Sr Sn O O Sr O O Sr O Sn O O O", "tags": "010011110010000101000110111100010010000011101100100010111111000110101101212112222211122112221222111211121121112222121111211121222112122222212111111111111111111111", "positions_angstrom": [[7.958, 3.794, 7.613], [5.885, 8.357, 10.022], [5.118, 6.359, 5.313], [9.864, 5.05, 6.062], [2.966, 9.506, 9.552], [0.774, 3.196, 9.836], [9.375, 4.659, 13.334], [6.364, -0.044, 12.151], [9.252, 0.925, 7.765], [0.346, 1.408, 5.632], [9.842, 3.957, 14.723], [6.62, 9.999, 7.627], [1.799, 3.466, 8.576], [5.679, 4.941, 7.402], [5.818, 0.955, 5.454], [2.168, 0.517, 11.802], [1.825, 1.175, 6.309], [4.759, 7.654, 11.015], [1.164, 7.209, 6.52], [4.845, 2.131, 6.005], [5.746, 4.946, 5.769], [6.399, 3.472, 9.639], [8.771, 0.631, 13.106], [1.703, 10.051, 6.315], [1.123, 3.43, 11.426], [1.127, 9.762, 12.098], [10.428, 9.302, 11.082], [4.573, 3.529, 11.668], [5.318, 7.782, 7.643], [0.31, 5.913, 7.094], [3.46, 8.271, 5.968], [2.226, 4.638, 11.541], [8.858, 8.914, 8.794], [5.643, 9.071, 8.576], [4.913, 8.004, 12.557], [2.117, 8.838, 8.394], [7.311, 4.863, 5.305], [4.976, 3.59, 5.253], [1.847, 2.175, 7.597], [2.095, 8.552, 6.795], [9.319, 7.451, 9.422], [0.274, -0.041, 14.87], [7.954, 0.608, 10.247], [9.296, 1.217, 6.135], [2.445, 0.401, 10.176], [3.243, 3.845, 9.31], [4.357, 10.012, 8.894], [9.771, 6.56, 8.12], [8.255, 6.619, 10.189], [6.4, 3.652, 8.086], [5.002, 7.804, 6.043], [8.697, 2.614, 5.559], [0.172, 7.876, 10.343], [8.28, 0.032, 5.586], [10.412, 0.026, 9.984], [8.28, 2.911, 17.492], [10.282, 3.949, 12.116], [9.041, 0.007, 9.109], [7.936, -0.044, 11.866], [3.642, 0.441, 12.39], [6.719, 10.214, 5.99], [3.318, 1.574, 5.731], [5.481, 2.404, 7.515], [8.255, 0.462, 15.674], [9.197, 10.317, 14.53], [8.514, 4.124, 6.117], [1.542, 2.003, 12.101], [6.064, 8.851, 5.365], [3.73, 4.532, 10.792], [4.372, 6.056, 10.741], [1.253, 4.799, 7.827], [9.724, 7.302, 14.54], [6.566, 2.202, 21.769], [6.333, 0.63, 16.221], [8.03, 2.199, 23.161], [5.6, 2.225, 17.666], [10.578, 3.93, 19.961], [1.312, 5.702, 21.772], [1.313, 9.206, 21.768], [1.315, 2.205, 21.778], [9.288, 9.215, 21.571], [4.077, 7.456, 23.528], [10.343, 7.341, 19.881], [2.751, 9.265, 19.004], [0.764, 7.615, 14.921], [6.883, 3.947, 23.591], [4.04, 9.216, 21.572], [1.762, 9.168, 15.911], [5.885, 9.733, 17.58], [4.075, 3.954, 23.538], [5.453, 7.45, 22.062], [8.035, 5.699, 23.16], [9.862, 6.24, 13.267], [1.638, 7.454, 23.58], [9.291, 2.203, 21.579], [5.447, 0.452, 22.061], [6.537, 9.419, 19.372], [0.38, 9.453, 17.67], [2.947, 7.587, 16.883], [10.697, 0.455, 22.063], [8.19, 0.343, 19.273], [6.533, 4.122, 18.161], [3.523, 7.434, 18.927], [6.888, 7.45, 23.587], [1.491, 3.967, 18.458], [9.683, 9.17, 19.293], [8.035, 9.204, 23.157], [4.557, 2.139, 19.436], [10.685, 0.464, 19.919], [5.339, 7.762, 19.748], [2.785, 5.702, 23.157], [6.562, 9.201, 21.772], [2.784, 2.203, 23.166], [9.322, 3.954, 23.535], [2.303, 4.025, 16.57], [1.631, 0.452, 23.59], [2.369, 0.44, 16.613], [3.842, 5.54, 14.534], [3.107, 9.154, 14.43], [5.311, 3.885, 19.812], [9.322, 0.451, 23.536], [2.656, 2.242, 18.988], [5.398, 0.469, 19.995], [9.277, 5.557, 19.457], [6.88, 0.452, 23.586], [4.992, 5.853, 17.628], [4.073, 0.455, 23.534], [1.634, 3.956, 23.592], [10.7, 7.455, 22.059], [9.178, 2.17, 19.251], [8.803, 4.589, 16.397], [10.699, 3.951, 22.066], [2.499, 5.677, 18.824], [9.29, 5.705, 21.575], [9.327, 7.456, 23.528], [4.042, 5.7, 21.575], [2.784, 9.207, 23.156], [4.04, 2.207, 21.58], [5.447, 3.948, 22.066], [10.333, 5.018, 17.732], [6.564, 5.698, 21.776], [1.695, 0.411, 18.5], [7.855, 5.701, 18.026], [0.337, 2.164, 17.9], [6.736, 7.452, 16.566], [5.279, 1.286, 14.655], [2.534, 7.059, 13.217], [5.229, 1.537, 10.535], [8.004, 3.851, 19.718], [1.073, 2.184, 15.493], [3.428, 5.646, 16.43], [6.076, 9.347, 15.093], [8.844, 6.518, 15.62], [5.648, 3.825, 13.985], [7.875, 4.396, 12.885], [6.825, 4.46, 16.021], [8.381, 4.381, 10.471], [3.298, 8.364, 10.627], [4.869, 9.915, 13.682], [8.904, 9.154, 11.622], [8.938, 8.71, 14.281], [8.044, 8.27, 18.688]]}, "run_times": ["melt and quench of 2 cells with the learned potential PET-MAD, 64 runs (162 atoms): 2,131 to 4,715 s each on 4 vCPUs (AMD EPYC, Intel Xeon).", "r²SCAN relaxation, 127 runs (162 atoms): 116 to 2,075 s each on 16 vCPUs (AMD EPYC, Intel Xeon).", "HSE06 single point, 3 runs (162 atoms): 518 to 958 s each on 16 vCPUs (AMD EPYC)."]}